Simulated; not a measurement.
{"formula": "Hf3V2Ga3", "space_group": "P6_3/mcm", "property": "electric field gradients and quadrupole couplings", "method": {"name": "r²SCAN", "program": "dft", "known_error": "In our tests on 74 crystals, none a known magnet or with a U, 83 quadrupole couplings lay typically 10% from the measured ones, but small ones can be far off, and in four salts with nearly degenerate d orbitals Fe's Mössbauer splittings were mostly 1.6 to 3 times too large."}, "notes": ["The gradients are for atoms at rest. Vzz is the tensor's principal value of largest size. A coupling is the size of eQVzz/h, for the isotope's tabulated quadrupole moment Q (Stone, IAEA, INDC(NDS)-0833, 2021).", "Spin–orbit coupling is left out, which can move the gradients at and beside Hf. In our tests it moved some heavy elements' by next to nothing, and Bi's in Bi₂Se₃ by over half."], "caution": "Some of these results are doubtful; see the notes after them.", "values": {"sites": {"Hf": {"Vzz_1e21_V_per_m2": -12.7, "asymmetry": 0.49, "isotope": "177Hf", "quadrupole_coupling_size_MHz": 1033, "highest_NQR_line_MHz": 216}, "V": {"Vzz_1e21_V_per_m2": -3.55, "asymmetry": 0.05, "isotope": "51V", "quadrupole_coupling_size_MHz": 4.46, "highest_NQR_line_MHz": 0.956}, "Ga": {"Vzz_1e21_V_per_m2": 6.0, "asymmetry": 0.17, "Vzz_axis": "along c", "isotope": "69Ga", "quadrupole_coupling_size_MHz": 24.8, "highest_NQR_line_MHz": 12.5}}}, "structure": {"cell": {"a": 7.776, "c": 5.278}, "sites": [["Hf", "6g", 0.2449, 0, 0.25], ["V", "4d", "1/3", "2/3", 0], ["Ga", "6g", 0.5987, 0, 0.25]], "relaxed_in": "r²SCAN", "starting_structure": "a guess, made by putting other elements into another crystal's structure, and relaxing or resizing it with learned potentials"}, "ground_state": {"method": "r²SCAN", "program": "dft", "energy_above_hull_meV_per_atom": 0, "magnetic_order": "antiferromagnetic"}, "notes_on_the_results": {"notes": ["By Löwdin's projections, Ga's p orbital along the axis of Vzz holds 0.82 electrons, and the two across it 0.95 each on average. These counts move charge from anions to cations, so they compare only between sites with like neighbours, and to about 0.03 electron. In our tests an imbalance of under 0.2 electron followed the gradient poorly.", "At Hf and V, a coarser mesh of k-points may change the gradient by up to a quarter, or by 0.04 × 10²¹ V/m² where it is small.", "The gradients are those of the magnetic state, whose order, uneven filling of the orbitals or slight distortion can give a site a gradient or an asymmetry that the structure's symmetry forbids. Where it makes a site's atoms differ, the largest is given. Vzz runs from +5.39 to +6.00 at Ga and from −12.7 to +10.5 at Hf. An NQR line leaves out the hyperfine field of that order, which would split it.", "The remaining notes are on the crystal's structure and ground state.", "Only some starts reach its moments, and DFT often gives such a metal moments that the real one lacks, so this one's may not be real.", "In its magnetic order, a distortion shifts atoms by up to 0.02 Å, which is averaged out in the structure that is given."]}, "run_times": {"this_property": ["r²SCAN single point with electric field gradients, 2 runs (32 atoms, spin-polarised): 2.6 min (96 k-points) and 3.7 min (180 k-points) on 16 vCPUs (Intel Xeon).", "r²SCAN single point (32 atoms, 168 k-points, spin-polarised): 3.2 min on 16 vCPUs (Intel Xeon).", "Together these used 2.5 vCPU-hours."]}}